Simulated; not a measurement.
{"formula": "CdS", "space_group": "P6_3mc", "property": "relaxed structure and ground state", "method": {"name": "vdW-DF3-opt2", "program": "VASP 6.6.1", "in_general": "The crystal is relaxed with density functional theory in VASP, a plane-wave PAW code, using vdW-DF3-opt2, a nonlocal van der Waals functional, with spin. DFT starts from a learned potential's guess (PET-MAD or PET-OMat) where that lies near the starting structure, and from the starting structure too where the guess goes far. A few collinear magnetic orders are tried wherever a moment survives, and the relaxation keeps the starting symmetry unless such an order lowers it. All this is at 0 K, for perfectly ordered crystals, without zero-point energy, spin–orbit coupling or a Hubbard U. VASP gives the energies, forces and stresses, and our own optimiser moves the atoms and the cell, with the stress corrected for the finite cutoff."}, "values": {"volume_Å3_per_atom": 25.26, "density_g_per_cm3": 4.75, "formation_energy_eV_per_atom": -0.651, "band_gap_eV": 1.0, "least_direct_gap_eV": 1.0, "magnetic_order": "none"}, "structure": {"cell": {"a": 4.152, "c": 6.767}, "sites": [["Cd", "2b", "1/3", "2/3", 0], ["S", "2b", "1/3", "2/3", 0.376]], "relaxed_in": "vdW-DF3-opt2", "starting_structure": "a measured one from the Crystallography Open Database", "before_relaxation": {"space_group": "P6_3mc", "cell": {"a": 4.15, "c": 6.737}, "sites": [["Cd", "2b", "1/3", "2/3", 0], ["S", "2b", "1/3", "2/3", 0.375]]}}, "measured": ["Measured at an unlisted temperature: a = 4.150 Å and c = 6.737 Å (Ulrich and Zachariasen, Zeitschrift für Kristallographie, 1925; COD 1011054). Cells that old were often given in kX units, and so may be 0.2% too short. The relaxed volume is 0.5% larger. In the measured cell, the relaxed fractional coordinates put every atom within 0.01 Å of its measured place."], "notes_on_the_results": {"notes": ["Relaxed CdS: space group P6_3mc, 4 atoms in the primitive cell, 25.26 Å³ per atom, 4.75 g/cm³", "Neighbours: Cd has 4 S at 2.54 Å [CdS₄ tetrahedron]. S has 4 Cd at 2.54 Å.", "Formation energy: −0.651 eV per atom, from hcp Cd (space group P6_3/mmc) and orthorhombic S₈ (space group Fddd).", "Magnetism: no moments survive from a start with parallel spins.", "Band gap (vdW-DF3-opt2): 1.00 eV, direct, at Γ."]}, "run_times": {"this_calculation": ["VASP, vdW-DF3-opt2 single point, 3 runs (4 atoms): from 19 s (245 k-points) to 29 s (384 k-points) on 16 vCPUs (AMD EPYC), summing to 68 s.", "The learned potential PET-OMat, finite-difference Hessian to precondition DFT's relaxation (4 atoms): 8 s on 4 vCPUs (Intel Xeon).", "VASP, vdW-DF3-opt2 relaxation (4 atoms, 144 k-points, 3 steps): 46 s on 16 vCPUs (Intel Xeon).", "VASP, vdW-DF3-opt2 single point with band energies (4 atoms, 144 k-points, bands at 67 k-points): 30 s on 16 vCPUs (Intel Xeon).", "Together these used 39 vCPU-minutes."]}}